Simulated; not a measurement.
{"formula": "V2O5", "space_group": "Pnma", "property": "Raman spectrum", "method": {"name": "harmonic modes at Γ, from force constants by displacements in r²SCAN+rVV10, and Born charges and Raman tensors by perturbation theory in r²SCAN, with Placzek's formula for a powder's areas at 532 nm and 300 K, off resonance", "program": "The DFT code, with our own scripts for the modes, their symmetries and their areas", "known_error": "In our tests on 40 insulators, half of 110 measured Raman lines were met within 1.4%, and nine in ten within 7%; the line of largest area was the one that is measured strongest in 8 of 10 crystals (whose spectra we took from memory), and no efficiency was set against a measured one."}, "notes": ["Strongest means of largest area. Widths aren't calculated, and a narrow line may stand taller.", "Only a few kinds of bond are examined in naming a mode's motion, so it may also stretch others.", "The remaining notes are on the crystal's structure and ground state.", "In our tests on thirteen oxides of pentavalent V, the gap in r²SCAN was from 13% narrower than the measured one to 30% wider, and more often wider."], "caution": "Some of these results are doubtful; see the notes after them.", "values": {"lines_allowed_by_symmetry": 42, "strongest_line_cm-1": 144, "strongest_line_percent_of_area": 26, "strongest_line_efficiency_1e-9_per_cm_per_sr": 1700, "total_efficiency_1e-9_per_cm_per_sr": 6600, "lines": [{"frequency_cm-1": 93, "symmetry": "Ag", "area_percent_of_strongest": 19, "kinetic_energy_and_motion": "V 55%, O 45%"}, {"frequency_cm-1": 110, "symmetry": "B2g", "area_percent_of_strongest": "<1", "kinetic_energy_and_motion": "V 52%, O 48%"}, {"frequency_cm-1": 131, "symmetry": "Ag", "area_percent_of_strongest": 8, "kinetic_energy_and_motion": "O 56%, V 44%"}, {"frequency_cm-1": 144, "symmetry": "B1g", "area_percent_of_strongest": 100, "kinetic_energy_and_motion": "V 65%, O 35%"}, {"frequency_cm-1": 146, "symmetry": "B3g", "area_percent_of_strongest": "<1", "kinetic_energy_and_motion": "V 67%, O 33%"}, {"frequency_cm-1": 158, "symmetry": "B1g", "area_percent_of_strongest": 19, "kinetic_energy_and_motion": "V 68%, O 32%"}, {"frequency_cm-1": 159, "symmetry": "B3g", "area_percent_of_strongest": 5, "kinetic_energy_and_motion": "V 67%, O 33%"}, {"frequency_cm-1": 160, "symmetry": "B2g", "area_percent_of_strongest": 5, "kinetic_energy_and_motion": "O 58%, V 42%"}, {"frequency_cm-1": 171, "symmetry": "Ag", "area_percent_of_strongest": 12, "kinetic_energy_and_motion": "O 73%, V 27%"}, {"frequency_cm-1": 171, "symmetry": "B2g", "area_percent_of_strongest": "<1", "kinetic_energy_and_motion": "O 72%, V 28%"}, {"frequency_cm-1": 194, "symmetry": "Ag", "area_percent_of_strongest": 9, "kinetic_energy_and_motion": "O 74%, V 26%"}, {"frequency_cm-1": 216, "symmetry": "B2g", "area_percent_of_strongest": "<1", "kinetic_energy_and_motion": "O 69%, V 31%"}, {"frequency_cm-1": 237, "symmetry": "B1g", "area_percent_of_strongest": 4, "kinetic_energy_and_motion": "O 95%"}, {"frequency_cm-1": 242, "symmetry": "B3g", "area_percent_of_strongest": 4, "kinetic_energy_and_motion": "O 99%"}, {"frequency_cm-1": 274, "symmetry": "B3g", "area_percent_of_strongest": 7, "kinetic_energy_and_motion": "O 71%, V 29%"}, {"frequency_cm-1": 275, "symmetry": "B1g", "area_percent_of_strongest": 2, "kinetic_energy_and_motion": "O 72%, V 28%"}, {"frequency_cm-1": 286, "symmetry": "B2g", "area_percent_of_strongest": "<1", "kinetic_energy_and_motion": "O 76%, V 24%"}, {"frequency_cm-1": 288, "symmetry": "B3g", "area_percent_of_strongest": 6, "kinetic_energy_and_motion": "O 70%, V 30%"}, {"frequency_cm-1": 291, "symmetry": "B1g", "area_percent_of_strongest": 22, "kinetic_energy_and_motion": "O 72%, V 28%"}, {"frequency_cm-1": 294, "symmetry": "Ag", "area_percent_of_strongest": 5, "kinetic_energy_and_motion": "O 82%, V 18%"}, {"frequency_cm-1": 310, "symmetry": "Ag", "area_percent_of_strongest": 5, "kinetic_energy_and_motion": "O 88%"}, {"frequency_cm-1": 312, "symmetry": "B2g", "area_percent_of_strongest": "<1", "kinetic_energy_and_motion": "O 89%"}, {"frequency_cm-1": 342, "symmetry": "B2g", "area_percent_of_strongest": "<1", "kinetic_energy_and_motion": "V 51%, O 49%"}, {"frequency_cm-1": 363, "symmetry": "Ag", "area_percent_of_strongest": 10, "kinetic_energy_and_motion": "V 53%, O 47%"}, {"frequency_cm-1": 400, "symmetry": "Ag", "area_percent_of_strongest": 9, "kinetic_energy_and_motion": "V 55%, O 45%"}, {"frequency_cm-1": 407, "symmetry": "B2g", "area_percent_of_strongest": "<1", "kinetic_energy_and_motion": "V 55%, O 45%"}, {"frequency_cm-1": 502, "symmetry": "Ag", "area_percent_of_strongest": 7, "kinetic_energy_and_motion": "O 99%"}, {"frequency_cm-1": 504, "symmetry": "B2g", "area_percent_of_strongest": "<1", "kinetic_energy_and_motion": "O 99%"}, {"frequency_cm-1": 543, "symmetry": "Ag", "area_percent_of_strongest": 10, "kinetic_energy_and_motion": "O 99%"}, {"frequency_cm-1": 544, "symmetry": "B2g", "area_percent_of_strongest": "<1", "kinetic_energy_and_motion": "O 99%"}, {"frequency_cm-1": 628, "symmetry": "Ag", "area_percent_of_strongest": 5, "kinetic_energy_and_motion": "O 63%, V 37%; stretches V–O"}, {"frequency_cm-1": 641, "symmetry": "B2g", "area_percent_of_strongest": "<1", "kinetic_energy_and_motion": "O 62%, V 38%; stretches V–O"}, {"frequency_cm-1": 700, "symmetry": "B3g", "area_percent_of_strongest": "<1", "kinetic_energy_and_motion": "O 97%; stretches V–O"}, {"frequency_cm-1": 700, "symmetry": "B1g", "area_percent_of_strongest": 40, "kinetic_energy_and_motion": "O 97%; stretches V–O"}, {"frequency_cm-1": 729, "symmetry": "B3g", "area_percent_of_strongest": 6, "kinetic_energy_and_motion": "O 97%; stretches V–O"}, {"frequency_cm-1": 729, "symmetry": "B1g", "area_percent_of_strongest": 7, "kinetic_energy_and_motion": "O 97%; stretches V–O"}, {"frequency_cm-1": 780, "symmetry": "Ag", "area_percent_of_strongest": 2, "kinetic_energy_and_motion": "O 80%, V 20%; stretches V–O"}, {"frequency_cm-1": 862, "symmetry": "B2g", "area_percent_of_strongest": "<1", "kinetic_energy_and_motion": "O 83%, V 17%; stretches V–O"}, {"frequency_cm-1": 1059, "symmetry": "Ag", "area_percent_of_strongest": 57, "kinetic_energy_and_motion": "O 76%, V 24%; stretches V–O"}, {"frequency_cm-1": 1071, "symmetry": "B2g", "area_percent_of_strongest": 1, "kinetic_energy_and_motion": "O 75%, V 25%; stretches V–O"}, {"frequency_cm-1": 1086, "symmetry": "Ag", "area_percent_of_strongest": "<1", "kinetic_energy_and_motion": "O 76%, V 24%; stretches V–O"}, {"frequency_cm-1": 1104, "symmetry": "B2g", "area_percent_of_strongest": 2, "kinetic_energy_and_motion": "O 75%, V 25%; stretches V–O"}], "optical_modes_by_where_symmetry_allows_them": {"Raman": "14Ag + 7B1g + 14B2g + 7B3g", "infrared": "13B1u + 6B2u + 13B3u", "neither Raman nor infrared": "7Au"}, "mean_electronic_permittivity": 4.86}, "measured": ["Measured on V2O5 (Pmmn): electronic permittivity 4."], "structure": {"cell": {"a": 9.897, "b": 3.555, "c": 9.849}, "sites": [["V", "4c", 0.0703, 0.25, 0.1064], ["V", "4c", 0.374, 0.25, 0.0168], ["O", "4c", 0.0711, 0.25, 0.5372], ["O", "4c", 0.2441, 0.25, 0.1437], ["O", "4c", 0.2882, 0.25, 0.8826], ["O", "4c", 0.4359, 0.25, 0.544], ["O", "4c", 0.4955, 0.25, 0.2523]], "relaxed_in": "r²SCAN+rVV10", "starting_structure": "a calculated one from the Materials Project"}, "ground_state": {"method": "r²SCAN+rVV10", "program": "dft", "energy_above_hull_meV_per_atom": 26, "magnetic_order": "none"}, "notes_on_the_results": {"notes": ["In the vibration at 144 cm⁻¹, with the largest move of an atom taken as 0.1 Å, the first-order changes of length include −0.05 to +0.05 Å for V–O (1.57 to 1.88 Å long, and changing most at 1.87).", "For the three strongest lines, the sites with at least 15% of the kinetic energy are: V2 (63%) and O3 (32%) in the B1g line at 144 cm⁻¹; O3 (40%) and O5 (36%) in the Ag line at 1059 cm⁻¹; O1 (97%) in the B1g line at 700 cm⁻¹. An element's sites are numbered in the structure's order.", "With a least direct gap of only 2.46 eV in r²SCAN+rVV10, the Raman strengths are rough, and in our test a gap of 1.2 eV gave ZnO the wrong strongest line. They grow fast as a gap narrows, so any error in the gap shows in them, and a laser of 2.33 eV that is near the real gap, or above it, gives other strengths, by resonance.", "A separate calculation of its harmonic spectrum, by frozen waves, found no imaginary mode at its own wavevectors.", "The remaining notes are on the crystal's structure and ground state.", "The crystal lies 26 meV per atom above another structure of this formula, one from our own calculations in space group P4/n.", "Another structure of this formula, a measured one (COD 2020756) in space group Pmmn, lies 13 meV per atom below the crystal."]}, "run_times": {"this_property": ["r²SCAN+rVV10 finite-difference Γ-point phonons with their ground state (28 atoms, 40 k-points): 3.1 min on 16 vCPUs (AMD EPYC).", "r²SCAN DFPT permittivity and Born charges with their ground state (28 atoms, 40 k-points, further k-points of its own for the field's response): 21 s on 16 vCPUs (AMD EPYC).", "r²SCAN DFPT Raman tensors and χ⁽²⁾ with their ground state (28 atoms, 63 k-points, further k-points of its own for the field's response): 1.9 min on 16 vCPUs (AMD EPYC).", "Together these used 86 vCPU-minutes."]}}